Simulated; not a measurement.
{"formula": "CuCl", "space_group": "F-43m", "property": "the volume at which its energy is least, and the bulk modulus", "method": {"name": "AFQMC on the volume, starting from the crystal as relaxed in r²SCAN", "program": "Our DFT code; VASP 6.6.1", "by_quantity": ["bulk modulus: AFQMC, under hydrostatic pressure; in a supercell of 8 atoms, carried to the infinite crystal by the RPA", "volume: AFQMC; in a supercell of 8 atoms, carried to the infinite crystal by the RPA"], "in_general": "Auxiliary-field quantum Monte Carlo (AFQMC), without a constraint, in a supercell of up to 168 electrons, carried to the infinite crystal by Hartree–Fock and the random-phase approximation (RPA). It takes three volumes, without vibrations. For twelve simple crystals its volumes lay 0.9% above the measurements in Goldzak et al. (2022) on average, and r²SCAN's 1.2%. Its bulk moduli missed by 2% (at most 8%), and r²SCAN's by 3%. Our DFT code does the random walk, with harder atomic datasets than a ground state's, at their own cutoff. VASP gives Hartree–Fock and the RPA. Our own scripts choose the supercells, extrapolate in the basis and the k-mesh, and add the parts.", "caveats": ["Our DFT code calculated the energy by auxiliary-field quantum Monte Carlo (AFQMC) at 17.39, 19.22 and 21.24 Å³ per atom, in a supercell of 8 atoms at one k-point, with a basis made from PBEsol's orbitals. VASP carried it to the infinite crystal by the random-phase approximation (RPA) on Hartree–Fock orbitals.", "The errors are judged from the walk's noise, and from our tests on other crystals against measurements and in larger supercells."]}, "notes": ["Our DFT code calculated the energy by auxiliary-field quantum Monte Carlo (AFQMC) at 17.39, 19.22 and 21.24 Å³ per atom, in a supercell of 8 atoms at one k-point, with a basis made from PBEsol's orbitals. VASP carried it to the infinite crystal by the random-phase approximation (RPA) on Hartree–Fock orbitals.", "The errors are judged from the walk's noise, and from our tests on other crystals against measurements and in larger supercells. The curve's shape is r²SCAN's: the volume takes only its slope from AFQMC, and the bulk modulus its curvature too."], "structure": {"cell": {"a": 5.357}, "sites": [["Cu", "4a", 0, 0, 0], ["Cl", "4c", 0.25, 0.25, 0.25]], "relaxed_in": "r²SCAN", "starting_structure": "a measured one from the Crystallography Open Database"}, "values": {"volume_by_AFQMC_in_Å³_per_atom": 19.68, "correction_by_AFQMC_to_the_volume_in_%": 2.4, "bulk_modulus_by_AFQMC_in_GPa": 56}, "notes_on_the_results": {"notes": ["Volume by AFQMC: 19.68 ± 0.42 Å³ per atom, with the atoms at rest, which is 2.4% larger than r²SCAN's 19.22. That makes a = 5.400 ± 0.038 Å.", "Bulk modulus by AFQMC: 56 ± 8 GPa, at that volume. On the same path r²SCAN gives 57 GPa, at its own volume.", "From the smallest volume to the largest, AFQMC's energy changes by −38 meV per atom, and r²SCAN's by −7. Of AFQMC's, Hartree–Fock gives −344, the RPA's correlation 239 and the walk 66.", "Found in the same way, and set against r²SCAN's, the volume with Hartree–Fock alone is far over 5% larger, and with the RPA on Hartree–Fock orbitals it is over 5% larger."], "on_the_method": {"uncertainty_of_the_calculation": {"bulk modulus": "8.0 GPa", "volume": "0.42 Å³ per atom"}}}, "run_times": {"this_calculation": ["Our DFT code, PBEsol ground state (2 atoms, 80 k-points): 1 s on 4 vCPUs (Intel Xeon).", "Our DFT code, r²SCAN relaxation in a fixed cell, 3 runs (2 atoms, 1,024 k-points, 1 step): 2 to 7 s each on 4 vCPUs (Intel Xeon), summing to 13 s.", "Our DFT code, free-projection AFQMC energy with its PBEsol orbitals, 3 runs (8 atoms, 1 k-point, 72 correlated electrons, 234 orbitals): from 8.5 min to 30 min (both of those: statistical error of 1.9 meV per atom) on 32 vCPUs (Intel Xeon), summing to 65 min."]}}